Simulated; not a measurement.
{"formula": "HfTiFeIr", "space_group": "F-43m", "property": "optical response and colour of a metal", "method": {"name": "r²SCAN", "program": "dft", "known_error": "In our tests on 21 metals, its reflectance near 633 nm missed the measured one by 4 percentage points in the median, but by 19 to 28 in copper, TiN and AuAl₂, and in an earlier test by 38 in VN."}, "notes": ["The spectrum is that of independent particles, without local fields or spin–orbit coupling. The free electrons' damping isn't calculated, but taken as 0.1 eV. The transitions between bands are smeared by 0.1 eV, and their lifetimes, which would smooth peaks and dips, are left out.", "A reflectance is a flat surface's at normal incidence, and the colour is that of its mirror reflection in daylight. They and ε are means over polarisations. The film is free-standing and has that mean ε, and the sunlight is AM1.5G. The sphere is far smaller than the wavelength, and a value for a range is a mean over photon energy.", "These are the figures of the magnetic order that is given, and can change much with that order. The plasma energy and colour can be far off if the moments are false.", "The lowest plasmon is taken as the first energy at which ε₁ rises through zero with an ε₂ under 2, or under 5 if that zero is sharp. The strongest peak of energy loss can lie far higher. Over 8 eV ε₁ often grazes zero, so the plasmon can be many eV wide, and another zero could have counted. Its energy hasn't been tested against measurement.", "The remaining notes are on the crystal's structure and ground state.", "r²SCAN puts the magnetic metals Cr, Fe and Co too low in energy beside many of their compounds, so one that has been made can seem unstable, most of all where that element is among its competing phases.", "r²SCAN can give a metal moments that are too large, or that the real one lacks, and can choose the wrong order."], "structure": {"cell": {"a": 6.288}, "sites": [["Hf", "4a", 0, 0, 0], ["Ti", "4b", 0.5, 0.5, 0.5], ["Fe", "4c", 0.25, 0.25, 0.25], ["Ir", "4d", 0.75, 0.75, 0.75]], "relaxed_in": "r²SCAN", "starting_structure": "a calculated one from the Alexandria database"}, "values": {"unscreened_plasma_energy_of_free_electrons_eV": 3.78, "lowest_plasmon_eV": 14.52, "interband_onset_eV": null, "reflectance_percent": {"450 nm": 50, "550 nm": 54, "633 nm": 57, "650 nm": 56}, "permittivity_at_633_nm": {"ε1": 1.6, "ε2": 26}, "interband_ε2": {"0.5 eV": 48, "0.75 eV": 36, "1 eV": 37, "1.25 eV": 36, "1.5 eV": 30, "2 eV": 24, "3 eV": 16, "5 eV": 16}, "colour_CIELAB": {"L*": 78, "a*": 1, "b*": 3, "C*": 3}, "sunlight_absorbed_by_an_opaque_piece_percent": 43, "daylight_through_a_10_nm_film_percent": 21, "absorption_of_a_small_sphere_in_water_um2_per_um3": {"400 to 700 nm": 13, "700 to 1350 nm": 4.3}, "mean_interband_ε2_from_800_to_2500_nm": 37}, "ground_state": {"method": "r²SCAN", "program": "dft", "energy_above_hull_meV_per_atom": 47, "magnetic_order": "ferrimagnetic"}, "notes_on_the_results": {"notes": ["The mean ε₁ first rises through zero at 0.70 eV, but with an ε₂ of 41 that is too damped to count as a plasmon. The lowest zero that is sharp, or has little loss, is the plasmon at 14.52 eV.", "Up to 8 eV, the mean ε₂ of the transitions between bands has a local peak of 16 at 5.2 eV. It is already over 1 at 0.3 eV, the lowest energy that is looked at, so no onset is given. A clear window, in which it stays under 1 just above the plasmon, is looked for only where the plasmon lies under 5 eV.", "Between 0.5 and 5 eV, a small sphere of it in water absorbs with its most prominent peak at 4.52 eV, where its cross-section for each volume is 35 μm² per μm³ and ε is 2.1 + 11i. The sphere's plasmon needs ε₁ near −3.5 and a small ε₂."]}, "run_times": {"this_property": ["r²SCAN single point with independent-particle optics (4 atoms, 15×15×15 k-mesh, 77 bands, k·p interpolation between the k-points, spin-polarised): 75 s on 4 vCPUs (AMD EPYC)."]}}